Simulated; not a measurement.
{"material": "amorphous P₂O₅ on monolayer WSe₂", "family": "amorphous insulators on monolayer channels", "design": {"channel": "WSe2", "host": "P", "guest": null, "share": 0.3, "nitrogen": 0}, "what": "one periodic stack of amorphous P₂O₅ and monolayer WSe₂, with two interfaces", "formula": "W12H8O99P38Se24", "method": "A stack is periodic, with one perfect trigonal prismatic sheet of 12 formula units between the two faces of a film of the insulator. The film was melted and quenched alone by the learned potential PET-MAD, with every mass set to 25 u, and four hydrogens on each face, which extra anions balance (two H₂O in an oxide). Restraints kept it within 21 Å, the anions apart, and each hydrogen on an anion near its face. That potential, with D3's dispersion, laid the sheet on the film and set the stack's height. Then r²SCAN+rVV10 relaxed its atoms for up to about eight steps at Γ, and r²SCAN at one other k-point lined up the sheet and the film's middle by the potentials at their atoms. The insulator's edges are medians over 6 cells of the glass alone, which PET-MAD quenched and r²SCAN relaxed. They are from PBE0 with 1/ε∞ of exact exchange, in one snapshot of PET-MAD's zero-point and 300 K vibrations. The sheet is cut from the 2H crystal, as r²SCAN+rVV10 relaxes that. Its edges are the free sheet's in HSE06, each moved as spin–orbit coupling moves r²SCAN's. The code is our DFT code, but for the crystal, the spin–orbit shifts and the glass's ε∞, which are VASP's.", "check_against_measurements": {"summary": "This method failed its check, against 20 barriers for holes by photoemission on MoS₂ and WS₂ of one or more layers. A change of insulator was 1.31 eV off (root mean square), where 0.5 was allowed and predicting no change gives 1.28. The values were 1.0 eV off, and the worst, one each of TiO₂ and ZnO, 2.5 eV. Three changes of channel on silica were 0.95 eV off, against 0.57. Six conduction edges by internal photoemission were from 0.4 eV too low to 1.4 eV too high. These figures are from before hydrogen was tethered to the anions in the melt. The channel's gap, which the barrier for electrons subtracts, is unchecked, as are the density, the permittivity and the bonds.", "properties": {}}, "caveats": ["The barriers rest on the dipoles of the film's faces, which the potential and the assumed amount of hydrogen set, and the standard errors leave that out. The potential feels no long-range field, and nothing keeps a film unpolarised. So a stack's barriers are for the film's middle, between faces whose own can differ by 2 eV. An insulator that is grown on a sheet may meet it quite differently, and its screening of the sheet's gap isn't included.", "A stack has a gap if r²SCAN gives it over 0.3 eV at its one k-point. The others are averaged in, and the mean is unsound if they are the majority.", "By our own rule, a cell is partly crystallised if its cations' strongest Bragg peak is over half a perfect crystal's. Glassy ones have 0.15 to 0.4 of it, and some lie between.", "The hybrid's gaps of these glasses can miss those of real films by about 2 eV either way. Silica's is 9.9 eV against a measured 8.9 (Afanas'ev and Stesmans, 2000).", "The quick quench leaves defects in some films, such as molecules of water, or silicon with under four anions."], "this_stack": {"electron_barrier_ev": 1.673, "hole_barrier_ev": 5.473, "r2scan_gap_at_one_k_point_ev": 2.249}, "mean_of_all_stacks": {"electron_barrier_ev": 1.637, "hole_barrier_ev": 5.508, "percent_with_a_gap": 87.5}, "partly_crystallised": false, "strongest_bragg_peak_of_the_cations": 0.185, "closest_pair_across_without_hydrogen": {"atoms": "Se–O", "angstrom": 3.0}, "hydrogens_on_no_anion": 0, "quench_ps": 15.3, "structure_from_learned_potential": {"lattice_angstrom": [[11.424, 0.0, 0.0], [-5.712, 9.894, 0.0], [0.0, 0.0, 28.366]], "sites_fractional": [["W", 0.1736, 0.661, 0.0546], ["Se", 0.8401, 0.3277, 0.9962], ["Se", 0.8409, 0.3287, 0.1135], ["W", 0.3408, 0.9945, 0.0546], ["Se", 0.0073, 0.6613, 0.9958], ["Se", 0.0072, 0.6616, 0.113], ["W", 0.1738, 0.1616, 0.0545], ["Se", 0.8406, 0.8284, 0.9962], ["Se", 0.8411, 0.8277, 0.1136], ["W", 0.3399, 0.4944, 0.0546], ["Se", 0.0069, 0.1613, 0.9961], ["Se", 0.0083, 0.1623, 0.1134], ["W", 0.5076, 0.828, 0.0549], ["Se", 0.1737, 0.4946, 0.9959], ["Se", 0.1738, 0.4948, 0.1132], ["W", 0.5076, 0.3284, 0.0547], ["Se", 0.1747, 0.9951, 0.9958], ["Se", 0.1742, 0.9948, 0.1126], ["W", 0.6743, 0.6614, 0.0548], ["Se", 0.3408, 0.3284, 0.9962], ["Se", 0.3409, 0.3278, 0.1127], ["W", 0.8412, 0.9947, 0.0553], ["Se", 0.5074, 0.6613, 0.9961], ["Se", 0.5069, 0.661, 0.1133], ["W", 0.6745, 0.1612, 0.0552], ["Se", 0.341, 0.8279, 0.9961], ["Se", 0.3404, 0.8279, 0.113], ["W", 0.8406, 0.4948, 0.0547], ["Se", 0.5083, 0.1619, 0.9972], ["Se", 0.5069, 0.1613, 0.1136], ["W", 0.0072, 0.828, 0.0545], ["Se", 0.6738, 0.4947, 0.9961], ["Se", 0.6738, 0.4947, 0.1136], ["W", 0.0072, 0.3283, 0.0547], ["Se", 0.6756, 0.9947, 0.9971], ["Se", 0.6738, 0.9943, 0.114], ["O", 0.0614, 0.9356, 0.4695], ["O", 0.137, 0.0741, 0.2185], ["O", 0.4545, 0.0567, 0.6452], ["O", 0.5402, 0.6133, 0.3409], ["P", 0.5758, 0.7064, 0.3854], ["O", 0.9378, 0.247, 0.8821], ["P", 0.796, 0.3089, 0.4758], ["O", 0.9915, 0.8351, 0.8216], ["O", 0.1581, 0.0433, 0.3913], ["O", 0.5011, 0.2756, 0.5221], ["O", 0.213, 0.1839, 0.4591], ["O", 0.8956, 0.7167, 0.4345], ["O", 0.2771, 0.8025, 0.5385], ["O", 0.2901, 0.9696, 0.7746], ["O", 0.245, 0.3341, 0.2154], ["P", 0.6295, 0.3356, 0.5519], ["P", 0.5235, 0.2851, 0.8618], ["P", 0.1624, 0.3119, 0.3309], ["O", 0.1759, 0.4199, 0.8719], ["O", 0.6354, 0.2357, 0.8623], ["O", 0.2346, 0.6058, 0.8118], ["O", 0.5813, 0.5057, 0.6495], ["O", 0.2481, 0.6628, 0.2232], ["O", 0.7153, 0.0644, 0.8539], ["O", 0.1888, 0.3761, 0.7867], ["O", 0.4362, 0.6891, 0.4042], ["O", 0.5354, 0.8217, 0.4836], ["P", 0.792, 0.9387, 0.7026], ["P", 0.0025, 0.7729, 0.7742], ["P", 0.8726, 0.1444, 0.8421], ["O", 0.8486, 0.7656, 0.35], ["P", 0.4204, 0.5433, 0.3041], ["P", 0.1502, 0.1966, 0.2387], ["O", 0.1765, 0.373, 0.4776], ["O", 0.1739, 0.8366, 0.2109], ["P", 0.208, 0.7206, 0.4986], ["O", 0.8662, 0.2361, 0.798], ["P", 0.1662, 0.242, 0.5036], ["O", 0.0245, 0.4149, 0.7408], ["O", 0.261, 0.0781, 0.5421], ["O", 0.6681, 0.4751, 0.5706], ["O", 0.4125, 0.3246, 0.7075], ["O", 0.9037, 0.7381, 0.5239], ["O", 0.004, 0.1912, 0.2379], ["O", 0.4691, 0.286, 0.908], ["P", 0.782, 0.4293, 0.3871], ["O", 0.2743, 0.9684, 0.8666], ["O", 0.8975, 0.5551, 0.6949], ["O", 0.705, 0.175, 0.4581], ["O", 0.0875, 0.7281, 0.4742], ["O", 0.4178, 0.2736, 0.6028], ["O", 0.3945, 0.0388, 0.2615], ["O", 0.2986, 0.313, 0.5338], ["O", 0.9822, 0.4784, 0.8229], ["O", 0.9372, 0.2003, 0.6492], ["P", 0.7465, 0.2199, 0.3249], ["P", 0.7897, 0.1048, 0.6276], ["O", 0.295, 0.7498, 0.4499], ["O", 0.4093, 0.5318, 0.8308], ["O", 0.0908, 0.4807, 0.4187], ["P", 0.1603, 0.3912, 0.7331], ["O", 0.0881, 0.2423, 0.7178], ["P", 0.1173, 0.6289, 0.8278], ["P", 0.5726, 0.9498, 0.3625], ["P", 0.5444, 0.3912, 0.6862], ["O", 0.8773, 0.4589, 0.6113], ["P", 0.3538, 0.0225, 0.8195], ["O", 0.0963, 0.3794, 0.2973], ["O", 0.0252, 0.6269, 0.2585], ["O", 0.7386, 0.964, 0.6507], ["O", 0.6149, 0.3099, 0.6691], ["P", 0.5905, 0.0783, 0.8684], ["O", 0.6567, 0.4767, 0.7285], ["O", 0.6925, 0.0943, 0.3611], ["O", 0.8344, 0.3398, 0.3591], ["O", 0.9439, 0.3427, 0.4896], ["O", 0.5991, 0.4205, 0.8344], ["O", 0.1867, 0.2208, 0.2941], ["O", 0.9391, 0.3778, 0.2339], ["O", 0.3058, 0.438, 0.3397], ["O", 0.8264, 0.6487, 0.627], ["O", 0.0812, 0.8018, 0.3753], ["O", 0.6284, 0.2352, 0.5876], ["P", 0.358, 0.9475, 0.3008], ["O", 0.3128, 0.0197, 0.4497], ["O", 0.0976, 0.7076, 0.7864], ["P", 0.0427, 0.1572, 0.6675], ["O", 0.8564, 0.6284, 0.775], ["O", 0.032, 0.8419, 0.7299], ["O", 0.3111, 0.9788, 0.3495], ["P", 0.9196, 0.7193, 0.3799], ["O", 0.4818, 0.9261, 0.3193], ["O", 0.0347, 0.1505, 0.5226], ["O", 0.7518, 0.3651, 0.5189], ["O", 0.7136, 0.1718, 0.6562], ["O", 0.7432, 0.7944, 0.7086], ["O", 0.4952, 0.9278, 0.4085], ["O", 0.0717, 0.707, 0.6319], ["O", 0.451, 0.4776, 0.2655], ["O", 0.8952, 0.5723, 0.3691], ["O", 0.7814, 0.0298, 0.737], ["P", 0.1718, 0.7252, 0.2428], ["P", 0.8052, 0.5208, 0.7355], ["O", 0.0846, 0.2423, 0.372], ["O", 0.1074, 0.9559, 0.3054], ["P", 0.9829, 0.7792, 0.4816], ["P", 0.6811, 0.5912, 0.6071], ["P", 0.2012, 0.0455, 0.4471], ["O", 0.258, 0.5023, 0.7052], ["O", 0.4897, 0.0107, 0.826], ["P", 0.2641, 0.4822, 0.8298], ["P", 0.5845, 0.1762, 0.6404], ["O", 0.9558, 0.0117, 0.6861], ["P", 0.3529, 0.2163, 0.5574], ["O", 0.149, 0.5624, 0.5045], ["O", 0.7773, 0.1105, 0.5771], ["P", 0.1565, 0.9486, 0.3518], ["O", 0.2434, 0.7969, 0.2922], ["P", 0.972, 0.2938, 0.2633], ["O", 0.8288, 0.4297, 0.4391], ["P", 0.0894, 0.4408, 0.4674], ["O", 0.4153, 0.182, 0.8252], ["O", 0.5365, 0.0209, 0.9144], ["O", 0.6453, 0.2239, 0.2959], ["O", 0.8014, 0.391, 0.7615], ["O", 0.66, 0.6963, 0.4207], ["P", 0.9225, 0.3789, 0.7803], ["P", 0.4464, 0.7964, 0.4444], ["O", 0.8552, 0.1959, 0.2984], ["P", 0.935, 0.5949, 0.6312], ["O", 0.1555, 0.1921, 0.6366], ["O", 0.1275, 0.6873, 0.8744], ["O", 0.6343, 0.8566, 0.3596], ["O", 0.3835, 0.651, 0.2916], ["O", 0.9247, 0.0567, 0.8288], ["O", 0.6423, 0.3903, 0.3792], ["O", 0.6439, 0.6812, 0.5854], ["H", 0.3353, 0.3924, 0.2321], ["H", 0.9896, 0.5315, 0.248], ["H", 0.1571, 0.9057, 0.2247], ["H", 0.3303, 0.6466, 0.2611], ["H", 0.0436, 0.3207, 0.8778], ["H", 0.5474, 0.4684, 0.8327], ["H", 0.9698, 0.9078, 0.8187], ["H", 0.2193, 0.8694, 0.8703]]}, "structure_after_r2scan": {"lattice_angstrom": [[11.424, 0.0, 0.0], [-5.712, 9.894, 0.0], [0.0, 0.0, 28.366]], "sites_fractional": [["W", 0.217, 0.6674, 0.0562], ["Se", 0.8822, 0.3332, 0.9972], ["Se", 0.8832, 0.3337, 0.1151], ["W", 0.3837, 0.001, 0.0564], ["Se", 0.0498, 0.6673, 0.9975], ["Se", 0.0495, 0.6663, 0.115], ["W", 0.2172, 0.1684, 0.0562], ["Se", 0.883, 0.8338, 0.9978], ["Se", 0.8838, 0.8336, 0.1158], ["W", 0.3829, 0.5002, 0.0564], ["Se", 0.0493, 0.1668, 0.9976], ["Se", 0.0505, 0.1685, 0.1151], ["W", 0.5499, 0.8338, 0.0567], ["Se", 0.2167, 0.5007, 0.9972], ["Se", 0.2164, 0.5006, 0.1151], ["W", 0.5498, 0.3341, 0.0565], ["Se", 0.2167, 0.0009, 0.9975], ["Se", 0.2172, 0.0021, 0.1146], ["W", 0.7168, 0.6673, 0.0569], ["Se", 0.3837, 0.3344, 0.9972], ["Se", 0.3836, 0.3341, 0.1152], ["W", 0.8835, 0.0002, 0.057], ["Se", 0.5502, 0.6673, 0.9978], ["Se", 0.5492, 0.6667, 0.1155], ["W", 0.7161, 0.1668, 0.0565], ["Se", 0.3842, 0.8347, 0.9974], ["Se", 0.383, 0.8343, 0.1153], ["W", 0.8828, 0.5001, 0.0563], ["Se", 0.5497, 0.168, 0.9979], ["Se", 0.5499, 0.1673, 0.1156], ["W", 0.0499, 0.834, 0.0565], ["Se", 0.7164, 0.5011, 0.9977], ["Se", 0.7167, 0.5003, 0.1155], ["W", 0.0497, 0.3344, 0.0561], ["Se", 0.7176, 0.9998, 0.9983], ["Se", 0.7164, 0.0005, 0.1157], ["O", 0.0183, 0.929, 0.4779], ["O", 0.1102, 0.0683, 0.2264], ["O", 0.4386, 0.0407, 0.6546], ["O", 0.4997, 0.6075, 0.3525], ["P", 0.5451, 0.7172, 0.391], ["O", 0.9587, 0.2478, 0.8655], ["P", 0.7825, 0.298, 0.4816], ["O", 0.031, 0.8424, 0.8086], ["O", 0.1125, 0.0422, 0.4014], ["O", 0.4519, 0.235, 0.5267], ["O", 0.1664, 0.1804, 0.4693], ["O", 0.8671, 0.7039, 0.442], ["O", 0.2712, 0.8276, 0.5462], ["O", 0.3015, 0.9728, 0.7833], ["O", 0.235, 0.3305, 0.2198], ["P", 0.5853, 0.302, 0.5541], ["P", 0.5674, 0.3038, 0.8558], ["P", 0.1281, 0.3093, 0.3354], ["O", 0.2048, 0.413, 0.8581], ["O", 0.6735, 0.2504, 0.8443], ["O", 0.2659, 0.6018, 0.7987], ["O", 0.5526, 0.4788, 0.6507], ["O", 0.234, 0.6941, 0.2283], ["O", 0.7405, 0.0715, 0.833], ["O", 0.2043, 0.368, 0.7726], ["O", 0.4092, 0.6994, 0.4146], ["O", 0.5144, 0.8509, 0.4898], ["P", 0.7813, 0.9122, 0.6925], ["P", 0.0502, 0.7848, 0.7618], ["P", 0.8979, 0.1461, 0.8251], ["O", 0.8124, 0.7399, 0.3559], ["P", 0.3805, 0.5489, 0.3126], ["P", 0.1314, 0.1979, 0.2427], ["O", 0.1571, 0.3817, 0.4961], ["O", 0.145, 0.8507, 0.2139], ["P", 0.1906, 0.7374, 0.5094], ["O", 0.8989, 0.2417, 0.7799], ["P", 0.1364, 0.2417, 0.517], ["O", 0.0573, 0.4291, 0.7264], ["O", 0.2083, 0.056, 0.5493], ["O", 0.6206, 0.4435, 0.57], ["O", 0.4324, 0.3216, 0.7206], ["O", 0.8558, 0.7271, 0.5297], ["O", 0.9879, 0.2005, 0.2386], ["O", 0.5586, 0.3314, 0.905], ["P", 0.7673, 0.4208, 0.3921], ["O", 0.2964, 0.9634, 0.8748], ["O", 0.9163, 0.5637, 0.6801], ["O", 0.721, 0.1639, 0.4617], ["O", 0.0599, 0.7325, 0.4882], ["O", 0.3914, 0.2407, 0.609], ["O", 0.356, 0.0645, 0.2697], ["O", 0.2734, 0.2993, 0.5441], ["O", 0.0134, 0.4818, 0.8096], ["O", 0.9204, 0.1815, 0.6408], ["P", 0.7222, 0.2212, 0.3247], ["P", 0.7697, 0.0863, 0.6217], ["O", 0.269, 0.7651, 0.4585], ["O", 0.4331, 0.5163, 0.8126], ["O", 0.0804, 0.4865, 0.4328], ["P", 0.1742, 0.3792, 0.7195], ["O", 0.0765, 0.2269, 0.7082], ["P", 0.1529, 0.6306, 0.8155], ["P", 0.5362, 0.9563, 0.3646], ["P", 0.5499, 0.3844, 0.6908], ["O", 0.8395, 0.4302, 0.6034], ["P", 0.3714, 0.0243, 0.8277], ["O", 0.0658, 0.3782, 0.301], ["O", 0.0014, 0.634, 0.2608], ["O", 0.7255, 0.9441, 0.6418], ["O", 0.6105, 0.2976, 0.6698], ["P", 0.636, 0.1, 0.86], ["O", 0.6854, 0.4907, 0.7207], ["O", 0.6647, 0.0951, 0.3615], ["O", 0.8171, 0.3378, 0.3597], ["O", 0.9281, 0.3626, 0.5049], ["O", 0.6106, 0.4176, 0.8186], ["O", 0.1597, 0.2233, 0.2989], ["O", 0.9219, 0.3881, 0.236], ["O", 0.2671, 0.4348, 0.3479], ["O", 0.791, 0.6192, 0.6224], ["O", 0.0523, 0.8049, 0.3838], ["O", 0.595, 0.2061, 0.5892], ["P", 0.32, 0.967, 0.3068], ["O", 0.2721, 0.0222, 0.4573], ["O", 0.1357, 0.7096, 0.7732], ["P", 0.0282, 0.1414, 0.6592], ["O", 0.8974, 0.6412, 0.7619], ["O", 0.0777, 0.8503, 0.7166], ["O", 0.2709, 0.9913, 0.3563], ["P", 0.8917, 0.7081, 0.3873], ["O", 0.4424, 0.9425, 0.3236], ["O", 0.0043, 0.1554, 0.5366], ["O", 0.6992, 0.3331, 0.517], ["O", 0.6975, 0.1492, 0.6543], ["O", 0.7399, 0.7686, 0.6936], ["O", 0.464, 0.9375, 0.4118], ["O", 0.0341, 0.6828, 0.603], ["O", 0.4167, 0.4824, 0.2755], ["O", 0.8824, 0.567, 0.3775], ["O", 0.766, 0.9935, 0.7295], ["P", 0.1431, 0.7458, 0.2471], ["P", 0.8343, 0.5319, 0.7241], ["O", 0.0431, 0.2347, 0.3747], ["O", 0.0556, 0.9573, 0.3162], ["P", 0.9461, 0.7731, 0.4901], ["P", 0.6428, 0.5634, 0.6066], ["P", 0.1575, 0.0437, 0.4564], ["O", 0.2758, 0.4709, 0.6872], ["O", 0.5058, 0.0105, 0.8292], ["P", 0.2895, 0.4733, 0.8157], ["P", 0.5669, 0.1568, 0.6436], ["O", 0.9462, 0.9944, 0.6761], ["P", 0.3143, 0.189, 0.5651], ["O", 0.1405, 0.5807, 0.5169], ["O", 0.7472, 0.0952, 0.5719], ["P", 0.1144, 0.9523, 0.3607], ["O", 0.2065, 0.8158, 0.2969], ["P", 0.9498, 0.2977, 0.2638], ["O", 0.8147, 0.4141, 0.4432], ["P", 0.0755, 0.4531, 0.4824], ["O", 0.4297, 0.1815, 0.8347], ["O", 0.6256, 0.0743, 0.9101], ["O", 0.6198, 0.2305, 0.2983], ["O", 0.8329, 0.4013, 0.7473], ["O", 0.6475, 0.7352, 0.4242], ["P", 0.9538, 0.3873, 0.7662], ["P", 0.4211, 0.8135, 0.4513], ["O", 0.8253, 0.1939, 0.2963], ["P", 0.9051, 0.572, 0.6183], ["O", 0.141, 0.1806, 0.6277], ["O", 0.1604, 0.6857, 0.8622], ["O", 0.5843, 0.8533, 0.3585], ["O", 0.3424, 0.6523, 0.3015], ["O", 0.9541, 0.062, 0.8117], ["O", 0.6274, 0.3839, 0.3863], ["O", 0.5992, 0.65, 0.5861], ["H", 0.3185, 0.3963, 0.2402], ["H", 0.9682, 0.5396, 0.2484], ["H", 0.1277, 0.926, 0.2225], ["H", 0.2792, 0.6686, 0.2546], ["H", 0.0635, 0.3138, 0.8645], ["H", 0.5497, 0.4568, 0.8167], ["H", 0.0158, 0.9193, 0.8056], ["H", 0.2406, 0.8641, 0.8747]]}, "definitions": "The barrier for holes is the channel's valence edge less the insulator's, and that for electrons is the insulator's conduction edge less the channel's. By our own rule, the glass's valence edge passes over one filled level for every 20 anions, which in oxides usually puts it 0.2 to 0.7 eV under the highest, and with nitrogen can put it further. Its conduction edge passes over up to as many empty levels that are spread over fewer than ten atoms.", "run_times": ["r²SCAN and HSE06 on the channel in our DFT code, 2 runs (3 to 12 atoms): 24 to 45 s each on 16 vCPUs (AMD EPYC, Intel Xeon).", "melt, quench and vibrations of the glass with PET-MAD, 6 runs (112 atoms): 2,227 to 4,585 s each on 4 vCPUs (AMD EPYC).", "r²SCAN relaxation of the glass in our DFT code, 6 runs (112 atoms): 419 to 1,302 s each on 16 vCPUs (AMD EPYC, Intel Xeon).", "levels of the glass in our DFT code, once with HSE06 and twice with dielectric-dependent PBE0, 6 runs (112 atoms): 231 to 445 s each on 16 vCPUs (AMD EPYC, Intel Xeon).", "melt and quench of the film with PET-MAD, 16 runs (145 atoms): 1,246 to 2,628 s each on 4 vCPUs (AMD EPYC, Intel Xeon).", "relaxation of the sheet on the film with PET-MAD and D3, 16 runs (181 atoms): 452 to 1,243 s each on 4 vCPUs (AMD EPYC).", "r²SCAN+rVV10 relaxation of the stack in our DFT code, 16 runs (181 atoms): 85 to 375 s each on 16 vCPUs (AMD EPYC, Intel Xeon)."]}